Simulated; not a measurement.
{"formula": "Y0.25Sc0.75B2", "space_group": "P6/mmm", "property": "random alloy", "of": {"alloy": "Y1-xScxB2", "x": 0.75}, "method": {"name": "r²SCAN on a special quasirandom cell of 60 atoms, at 0 K and without the entropy of mixing", "program": "The DFT code, and icet 4.0 for the arrangement", "known_error": "We have no test on such alloys, and in our tests on eight alloys of two metals, the mixing energy missed the measured or fitted one by 17 meV per atom on average, and by 48 in Cu–Au."}, "notes": ["Neither end member was found to have moments, and the cell was calculated without spin.", "The distances are means over each shared site's 12 nearest atoms.", "Our list of phases has no other structure of this formula, so none was compared."], "structure": {"cell": {"a": 3.184, "c": 3.623}, "sites": [[{"Y": 0.25, "Sc": 0.75}, "1a", 0, 0, 0], ["B", "2d", "1/3", "2/3", 0.5]], "relaxed_in": "r²SCAN", "starting_structure": "one between the relaxed YB2 and ScB2, both begun in the structure of YB2, which is a measured one from the Crystallography Open Database"}, "values": {"mixing_energy_meV_per_atom": 27.6, "interaction_parameter_eV_per_shared_site": 0.441, "formation_energy_eV_per_atom": -0.807, "density_g_per_cm3": 4.05, "volume_Å3_per_atom": 10.6, "volume_above_vegards_law_percent": 0.5, "mean_nearest_neighbour_distances_Å": {"Y–B": 2.62, "Sc–B": 2.57}}, "ground_state": {"method": "r²SCAN", "program": "dft", "energy_above_hull_meV_per_atom": 28}, "notes_on_the_results": {"notes": ["The mixing energy takes the end members on the cell's own k-points, and would be 27.8 meV per atom with them on their usual meshes. In our tests on small cells of metals, the k-points left errors of up to 4 meV per atom in the mixing energy.", "The structure is the supercell's average, in YB2's symmetry, and the atoms lie up to 0.10 Å from its sites. A learned potential took the relaxation's first steps, and DFT finished it.", "The formation energy is relative to hcp Sc (ferromagnetic in r²SCAN, unlike the real metal; the moments lower it by about 40 meV per atom), hcp Y (ferromagnetic in r²SCAN, unlike the real metal; the moments lower it by about 40 meV per atom) and α-rhombohedral B."]}, "run_times": {"this_property": ["r²SCAN single point, 10 runs (3 atoms): from 3 s (294 k-points, spin-polarised) to 21 s (3,600 k-points) on 4 vCPUs (AMD EPYC), summing to 70 s.", "r²SCAN single point (60 atoms, 180 k-points): 2.8 min on 16 vCPUs (AMD EPYC).", "r²SCAN relaxation, 4 runs (3 atoms): from 4 s (1,210 k-points, 5 steps) to 13 s (8,379 k-points, 4 steps) on 4 vCPUs (AMD EPYC), summing to 30 s.", "r²SCAN relaxation (60 atoms, 4×4×4 k-mesh, 4 steps): 93 s on 16 vCPUs (AMD EPYC).", "r²SCAN single point with band energies, 2 runs (3 atoms): 4 s (1,440 k-points, bands at 414 k-points) and 6 s (1,617 k-points, bands at 500 k-points) on 4 vCPUs (AMD EPYC).", "The learned potential PET-MAD, first guess at the structure, which DFT may not use (3 atoms): 10 s on 4 vCPUs (AMD EPYC).", "The learned potential PET-MAD, relaxations of the shaken end members, with the choice of their supercell (60 atoms): 38 s on 4 vCPUs (AMD EPYC).", "icet and the learned potential PET-MAD, search for a special quasirandom structure, and its relaxation to start DFT from (60 atoms): 38 s on 4 vCPUs (AMD EPYC).", "Together these used 82 vCPU-minutes.", "Its runs, timed or not, include those on its pure end members."]}}